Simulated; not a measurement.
{"formula": "Tl2MnSb2Se6", "space_group": "C2/m", "property": "relaxed structure and formation energy", "method": {"name": "r²SCAN+rVV10", "program": "our DFT code"}, "notes": ["A learned potential took the relaxation's first steps, and DFT finished it. No distortion of lower symmetry was looked for, except any that an order of spins or orbitals brings, so the crystal may be unstable against one.", "The values with spin–orbit coupling rest on a further run, with no atom moved and the spins started along c. All the others leave it out. In our tests on six compounds, our DFT code and VASP differed by 0.01 eV per atom on average in the coupling's effect on the formation energy.", "The hull is built from a list of measured and predicted phases of these elements, in the same method. Most of those were relaxed by a learned potential and then loosely by DFT, which in a few left the potential's cell as it was.", "In our tests the cohesive energies of 22 transition metals missed by 0.4 eV per atom on average, and a compound carries its elements' errors in proportion.", "Without spin–orbit coupling, which lowers free atoms of Tl, Pb, Bi and Po, the cohesive energy is too high.", "The states at the Fermi level are averaged over about 0.1 eV.", "A label such as Se1 counts that element's sites, in the structure's order.", "Our list of phases has no other structure of this formula, so none was compared.", "Without a U, r²SCAN+rVV10 can turn an insulating sulfide or selenide with moments into a metal, as r²SCAN did GaV₄S₈ in our tests, though most such metals had no gap in HSE06 either.", "r²SCAN+rVV10 can give a metal moments that are too large, or that the real one lacks, and can choose the wrong order."], "values": {"formation_energy_eV_per_atom": -0.419, "energy_above_hull_meV_per_atom": 51, "cohesive_energy_eV_per_atom": 3.14, "band_gap_eV": 0.0, "states_at_fermi_level_per_eV_per_atom": 0.44, "unenhanced_sommerfeld_coefficient_mJ_per_K2_per_mol_of_atoms": 1.03, "density_g_per_cm3": 6.52, "volume_Å3_per_atom": 27.33, "magnetic_order": "ferromagnetic", "kind_of_order_is_decided_in_this_method": true, "net_moment_μB_per_formula_unit": 3.17, "formation_energy_with_spin_orbit_eV_per_atom": -0.393, "band_gap_with_spin_orbit_eV": 0.0, "states_at_fermi_level_with_spin_orbit_per_eV_per_atom": 0.44, "dimensions_of_bonding": 3, "is_polar": false, "nearest_neighbours_Å": {"Mn–Se": 2.6, "Sb–Se": 2.81, "Tl–Se": 3.16}, "neighbours": {"Tl": "6 Se (2 at 3.16 and 4 at 3.18 Å) [TlSe₆ octahedron, angles 71 to 106°]", "Mn": "6 Se (4 at 2.60 and 2 at 2.62 Å) [MnSe₆ octahedron]", "Sb": "6 Se (2 at 2.81, 2 at 2.82 and 2 at 2.84 Å) [SbSe₆ octahedron, angles 82 to 94°]", "Se1": "1 Mn at 2.62 Å, 2 Sb at 2.82 Å and 2 Tl at 3.16 Å", "Se2": "1 Mn at 2.60 Å, 2 Sb at 2.81 and 2.84 Å and 2 Tl at 3.18 Å"}, "shortest_distances_of_other_pairs_Å": {"Tl–Tl": 3.84, "Sb–Sb": 3.92, "Mn–Sb": 3.92}, "lowest_mixture_of_other_formulas": [{"formula": "TlSbSe2", "space_group": "P2_1/m", "share_of_atoms": 0.727, "formation_energy_eV_per_atom": -0.389, "structure_is_from": "the Materials Project"}, {"formula": "MnSe2", "space_group": "P-3m1", "share_of_atoms": 0.273, "formation_energy_eV_per_atom": -0.685, "structure_is_by_analogy": true}], "energy_above_that_mixture_meV_per_atom": 51}, "structure": {"cell": {"a": 6.826, "b": 11.846, "c": 7.836, "beta": 108.39}, "sites": [["Tl", "4g", 0, 0.1762, 0], ["Mn", "2c", 0, 0, 0.5], ["Sb", "4h", 0, 0.3311, 0.5], ["Se", "4i", 0.2381, 0, 0.2959], ["Se", "8j", 0.2321, 0.1519, 0.7079]], "relaxed_in": "r²SCAN+rVV10", "before_relaxation": {"source": "a calculated one from the Alexandria database", "space_group": "C2/m", "cell": {"a": 6.941, "b": 11.926, "c": 8.051, "beta": 108.3}, "sites": [["Tl", "4g", 0, 0.1775, 0], ["Mn", "2c", 0, 0, 0.5], ["Sb", "4h", 0, 0.3304, 0.5], ["Se", "4i", 0.2217, 0, 0.3031], ["Se", "8j", 0.2215, 0.1476, 0.6978]]}}, "notes_on_the_results": {"notes": ["Through its 6 Se, Tl shares edges with 3 Tl, 2 Mn and 4 Sb, and corners with 2 Mn and 4 Sb. Through its 6 Se, Mn shares edges with 4 Tl and 6 Sb, and corners with 4 Tl. Through its 6 Se, Sb shares edges with 4 Tl, 3 Mn and 3 Sb, and corners with 4 Tl.", "The formation energy is relative to hcp Tl, antiferromagnetic δ-Mn (lower in r²SCAN+rVV10 than its usual form), rhombohedral Sb and trigonal Se.", "The MnSe₂ in the mixture lies 50 meV per atom below a measured form, which is in space group Pa-3 (COD 1010097)."], "on_the_method": {"known_error": "On compounds with a large volume per atom in our tests, it missed measured formation enthalpies by 0.06 eV per atom and volumes by 1.7% on average. Its competing phases and elements may have used any of our builds. Put on one zero, their energies agreed within 0.13 meV per atom in nine of ten, but about one magnetic run in fifty ended in another state."}}, "run_times": {"relaxation_and_ground_state": ["The learned potential PET-OMat, first guess at the structure, which DFT may not use (11 atoms): 9 s on 4 vCPUs (AMD EPYC).", "Our DFT code, r²SCAN+rVV10 single point (11 atoms, 32 k-points, spin-polarised): 33 s on 4 vCPUs (Intel Xeon).", "Our DFT code, r²SCAN+rVV10 single point, 9 runs (spin-polarised, light settings): from 12 s (11 atoms, 100 k-points) to 35 s (22 atoms, 72 k-points) on 16 vCPUs, summing to 3.2 min.", "Our DFT code, r²SCAN+rVV10 relaxation, 4 runs (spin-polarised): from 53 s (11 atoms, 135 k-points, 8 steps) to 2.7 min (22 atoms, 180 k-points, 6 steps) on 16 vCPUs (Intel Xeon), summing to 5.8 min.", "Our DFT code, r²SCAN+rVV10 single point with band energies, 2 runs (11 atoms, 360 k-points, spin-polarised): 34 s (bands at 5 k-points) and 64 s (bands at 227 k-points) on 16 vCPUs (Intel Xeon).", "Our DFT code, r²SCAN+rVV10 single point with density of states (11 atoms, 80 k-points, 640-point k-mesh for the density of states, spin-polarised): 37 s on 16 vCPUs (Intel Xeon).", "Our DFT code, r²SCAN+rVV10+SOC single point with density of states (11 atoms, 80 k-points, 640-point k-mesh for the density of states): 67 s on 16 vCPUs (Intel Xeon).", "Together these used 3.4 vCPU-hours."]}}